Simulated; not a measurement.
{"formula": "Au2InSnBi", "space_group": "C2/m", "property": "Mössbauer parameters", "of": {"nucleus": "119Sn"}, "method": {"name": "r²SCAN+rVV10", "program": "dft", "known_error": "In our tests its isomer shifts missed 27 measured ones by 0.12 mm/s on average, and its splittings were typically a quarter off, and too large for tin(II)."}, "notes": ["The parameters are for atoms at rest. Velocities are for the γ ray of 23.87 keV. The splitting has the sign of eQVzz, for the excited level's tabulated quadrupole moment Q of −132 mb (Stone, IAEA, INDC(NDS)-0833, 2021).", "The isomer shift is against CaSnO₃ or SnO₂, from the density at the nucleus by a straight line that is fitted to the measured shifts of 27 sites. How well it ranks similar crystals hasn't been tested.", "Spin–orbit coupling is left out, which can move the gradients at and beside Au, In, Sn and Bi. In our tests it moved some heavy elements' by next to nothing, and Bi's in Bi₂Se₃ by over half."], "structure": {"cell": {"a": 13.769, "b": 4.435, "c": 10.366, "beta": 128.35}, "sites": [["Au", "4i", 0.0915, 0, 0.2917], ["Au", "4i", 0.2193, 0, 0.8693], ["In", "4i", 0.1273, 0, 0.0477], ["Sn", "4i", 0.2594, 0, 0.6395], ["Bi", "4i", 0.4637, 0, 0.3211]], "relaxed_in": "r²SCAN+rVV10", "starting_structure": "a calculated one from the Alexandria database"}, "values": {"sites": {"Sn": {"isomer_shift_mm_per_s": 2.55, "quadrupole_splitting_mm_per_s": -0.26, "Vzz_1e21_V_per_m2": 2.98, "asymmetry": 0.5, "Vzz_axis": "at 62° to its shortest bond (to Au)"}}}, "ground_state": {"method": "r²SCAN+rVV10", "program": "dft", "energy_above_hull_meV_per_atom": 76, "magnetic_order": "none"}, "notes_on_the_results": {"notes": ["At Sn, a coarser mesh of k-points changes the quadrupole splitting by 0.02 mm/s.", "By Löwdin's projections, Sn's valence shell holds 1.69 s and 2.50 p electrons, of which the p orbital along the axis of Vzz holds 0.83 electrons, and the two across it 0.84 each on average. These counts move charge from anions to cations, so they compare only between sites with like neighbours, and to about 0.03 electron. In our tests an imbalance of under 0.2 electron followed the gradient poorly. In a few test crystals an s electron was worth about +3.6 mm/s of shift, and a p electron −0.4."]}, "run_times": {"this_property": ["r²SCAN+rVV10 single point with electric field gradients, 2 runs (10 atoms): 14 s (756 k-points) and 55 s (1,728 k-points) on 16 vCPUs (AMD EPYC).", "r²SCAN+rVV10 single point (10 atoms, 384 k-points): 20 s on 16 vCPUs (AMD EPYC).", "Together these used 24 vCPU-minutes."]}}